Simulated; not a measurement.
{"formula": "Sr5Ta4O15", "space_group": "P-3m1", "property": "dielectric response", "method": {"name": "r²SCAN perturbation theory, at 0 K", "program": "dft", "known_error": "In our tests against measurements, in r²SCAN, electronic permittivities under 5, in transition metals' compounds, were typically 10% off (4 crystals)."}, "notes": ["The indices and the reflectance, at normal incidence, hold well below the gap and above the vibrations, and the polarisability is by Clausius and Mossotti's relation. A single permittivity is a mean over directions, and the single index and the reflectance follow from the mean electronic permittivity. The principal indices are listed lowest first, and the birefringence is their spread.", "Tensors have x along a and y in the plane of a and b, and a Born tensor is that of the atom at its site's listed position, with a row for each direction of the field. An element's sites are numbered in the structure's order.", "The listed frequencies are harmonic, at Γ and transverse, with each degenerate set given once, and a negative one is imaginary. Stability away from Γ wasn't calculated.", "The values leave out spin–orbit coupling.", "The remaining notes are on the crystal's structure and ground state.", "In a wide-gap oxide of Ti, V, Nb, Ta, Mo or W, the gap in r²SCAN is typically 0 to 15% below the measured edge of absorption, by our tests.", "With spin–orbit coupling a gap in r²SCAN is usually too narrow, so it needn't be nearer the real one than the gap without."], "caution": "The crystal's structure or ground state is in some doubt; see the notes after the results.", "structure": {"cell": {"a": 5.661, "c": 11.536}, "sites": [["Sr", "1a", 0, 0, 0], ["Sr", "2d", "1/3", "2/3", 0.2219], ["Sr", "2d", "1/3", "2/3", 0.5599], ["Ta", "2c", 0, 0, 0.318], ["Ta", "2d", "1/3", "2/3", 0.8952], ["O", "3e", 0.5, 0, 0], ["O", "6i", 0.1651, 0.8349, 0.8073], ["O", "6i", 0.1687, 0.8313, 0.3909]], "relaxed_in": "r²SCAN", "starting_structure": "a calculated one from the Materials Project"}, "values": {"static_permittivity": null, "electronic_permittivity": 4.21, "ionic_permittivity": null, "refractive_index": 2.05, "principal_refractive_indices": [1.988, 2.084, 2.084], "birefringence": 0.096, "reflectance_below_the_gap": 0.119, "electronic_polarisability_Å3_per_formula_unit": 39.5, "static_permittivity_tensor": null, "electronic_permittivity_tensor": [[4.34, 0, 0], [0, 4.34, 0], [0, 0, 3.95]], "born_charges_e": [{"site": "Sr1", "mean": 2.43, "tensor": [[2.63, 0, 0], [0, 2.63, 0], [0, 0, 2.02]]}, {"site": "Sr2", "mean": 2.53, "tensor": [[2.67, 0, 0], [0, 2.67, 0], [0, 0, 2.25]]}, {"site": "Sr3", "mean": 2.89, "tensor": [[2.7, 0, 0], [0, 2.7, 0], [0, 0, 3.28]]}, {"site": "Ta1", "mean": 5.83, "tensor": [[6.19, 0, 0], [0, 6.19, 0], [0, 0, 5.1]]}, {"site": "Ta2", "mean": 7.06, "tensor": [[7.57, 0, 0], [0, 7.57, 0], [0, 0, 6.04]]}, {"site": "O1", "mean": -2.89, "tensor": [[-1.83, 0, 0], [0, -4.25, -1.85], [0, -1.54, -2.59]]}, {"site": "O2", "mean": -2.72, "tensor": [[-3.43, 0.99, -1.35], [0.99, -2.28, 0.78], [-1.17, 0.68, -2.45]]}, {"site": "O3", "mean": -2.35, "tensor": [[-2.88, 0.76, -0.57], [0.76, -2.0, 0.33], [-0.7, 0.41, -2.15]]}], "infrared_active_frequencies_cm-1": [-71, 61, 95, 110, 113, 115, 147, 148, 191, 202, 228, 270, 294, 367, 424, 428, 431, 580, 618, 642, 705, 863, 900], "permittivity_that_each_adds": null, "other_optical_frequencies_cm-1": [-119, -103, 77, 113, 114, 119, 119, 133, 153, 156, 188, 232, 240, 249, 266, 303, 390, 432, 451, 612, 698, 819, 887], "highest_polar_longitudinal_frequency_cm-1": 901}, "ground_state": {"method": "r²SCAN", "program": "dft", "energy_above_hull_meV_per_atom": 14, "magnetic_order": "none"}, "notes_on_the_results": {"notes": ["The static permittivity is too unsure to count as a result. A vibration at Γ is imaginary, at 119i cm⁻¹, so in r²SCAN the crystal would distort, unless zero-point motion or heat holds it. The ions' response holds only at a minimum. Moving the atoms along the vibration at 119i cm⁻¹ would lower the space group to P-3. From the electrons and the real vibrations alone, the static permittivity would be 71.4 in the plane of a and b and 17.8 along c, with a mean of 53.6.", "The lowest optical vibration's kinetic energy is 100% O, and the highest one's 100% O.", "By site, the lowest vibration's kinetic energy is 88% O3 and 12% O2.", "The structure's symmetry forbids piezoelectricity.", "The remaining notes are on the crystal's structure and ground state.", "The crystal lies 14 meV per atom above another structure of this formula, one from the Materials Project in space group P-3c1."]}, "run_times": {"this_property": ["r²SCAN DFPT Γ-point phonons, permittivity and Born charges with their ground state (24 atoms, 36 k-points, 48-point k-mesh for the field's response in a reduced basis): 6.6 min on 16 vCPUs (AMD EPYC)."]}}